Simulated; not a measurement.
{"capacitor": "A film of tetragonal (P4mm) PbTiO₃ (001), 17 cation planes thick, ending in PbO, at the polar bulk's lattice, between RuO₂-ended SrRuO₃(001) electrodes, with Ca in place of all the outermost cations at the top face", "model": "It's a periodic stack at 0 K, which starts as one domain with abrupt, coherent interfaces, though the search may move their outermost anions. One slab of the electrode joins the film's top to the next image's bottom, which shorts the capacitor. The cell's area is 15.0 Å², each plane has 1 of the film's cations, and the electrodes are strained onto it. All but three planes at each face of the film move sideways as one, so in its middle the octahedra can't tilt, nor the film polarise in its plane. Each electrode is centred on the fourfold axis of a simple perovskite's cell, and the stack is held to whatever symmetry it has.", "method": "Plane-wave PAW DFT in VASP 6.6.1 at 520 eV, with 6 irreducible k-points, Gaussian smearing of 0.15 eV and no spin. For each face the learned potential PET-MAD proposed structures, from the registries that keep a simple perovskite's fourfold axis, at one orientation of the electrode. The whole stack's atoms and its third cell vector were then relaxed in r²SCAN+rVV10, with PET-MAD proposing the steps. Every other method is a single point on that structure. A barrier is the distance from the Fermi level to the film's band edge, extrapolated to its outermost cations along the straight line of the electrostatic potential at its middle's atoms, whose slope is the field. In a polar (001) fluorite that line is fitted with a tail from each face, which falls to 31% a plane, so its field is the one that the middle would have without the faces' distortions. r²SCAN+rVV10's edges are those of a crystal that repeats the film's middle, on a Γ-centred mesh and without spin–orbit coupling. Each other method's edges are those, moved by its difference from r²SCAN+rVV10 in the bulk. r²SCAN+rVV10, PBEsol, LDA and RPBE, whose gaps are too small, are each self-consistent in the whole stack, as is TASK, whose gap is wider. The values with HSE06's edges keep r²SCAN+rVV10's potential and Fermi level in the stack. HSE06's shift of the bulk's edges is calculated with the PAW file Pb_d, and everything else with Pb_d_GW. The polarisation is the Berry phase of the crystal that repeats the middle, and the displacement field adds the electrons' response to the film's field, by PBEsol's optical permittivity. A layer's offset is null where it lacks a fifth or more of the bulk's anions. A contact is a pair within 1.2 times the sum of its covalent radii, and isn't a bond where anions lie between two metals.", "known_errors": "These ideal interfaces miss our marks against measured ones, which are rough, oxidised and full of defects. Our 52 barriers with HSE06's edges are a mean of 0.6 eV (28%) off, counting three that we couldn't calculate as wholly wrong, and their changes between electrodes 0.47 eV (94%), with 71% of signs right. In GaN the Fermi level always came out too near the valence band, by up to 1.2 eV. In our own tests, HSE06 in the whole stack differed from its edges alone by a mean of 0.15 eV, and by up to 0.7 (25%). An electrode twice as thick moved two stacks' barriers by up to 0.07 eV (3%), and Quantum ESPRESSO matched VASP's PBEsol barriers to a mean of 0.01 eV (under 1%). The barriers' changes on switching also miss our mark. Eight are a mean of 0.7 eV (130%) from measured ones, which is worse than guessing no change. SrRuO₃'s screening length on BaTiO₃ is 2.1 and 3.4 times two measured ones. An electrode twice as thick moved two stacks' changes by 0.05 eV (14 and 10%). The four built-in voltages that we checked against measurements were a mean of 1.3 V (about 190%) off, and two had the wrong sign. These energies have no measured values to be checked against. Faces of nearly the same energy can have very different barriers, and the search can miss a lower one. Between HfO₂, Hf₀.₅Zr₀.₅O₂ and ZrO₂ on one electrode, beyond the usual shift between those films, 30% of the barriers differed by over 0.25 eV (14% of their mean), and the worst by 2.5 eV, which can reverse the change on switching. So such a difference may come from the face that was found, and not from the film or electrode.", "numerical_checks": {"polarised_upwards": "The relaxation took 15 DFT points, and left a largest force of 0.023 eV/Å. A single point with spin ended with moments of up to 1.61 µB, on Ru, and an energy 0.960 eV a cell lower. A finer k-mesh moves PBEsol's barriers by up to 0.034 eV (2.0% of its gap), and the voltage across the film from -1.131 to -1.090 V (by 4%). Spin moves r²SCAN+rVV10's barriers by up to 0.110 eV (5.4% of its gap), and the voltage across the film from -1.303 to -1.318 V (by 1%).", "polarised_downwards": "The relaxation took 9 DFT points, and left a largest force of 0.014 eV/Å. A single point with spin ended with moments of up to 1.63 µB, on Ru, and an energy 0.994 eV a cell lower. A finer k-mesh moves PBEsol's barriers by up to 0.030 eV (1.8% of its gap), and the voltage across the film from 1.254 to 1.208 V (by 4%). Spin moves r²SCAN+rVV10's barriers by up to 0.210 eV (10.3% of its gap), and the voltage across the film from 1.418 to 1.210 V (by 15%)."}, "doubts": ["Some of these results are doubtful; see the notes after them."], "the_film's_bulk": {"lattice": "stress-free", "atoms_in_its_cell": 5, "that_cell's_r²SCAN+rVV10_edges_A": [3.879, 3.879, 4.179], "angles_deg": [90.0, 90.0, 90.0], "gaps_eV": {"r²SCAN+rVV10": 2.04, "PBEsol": 1.7, "LDA": 1.64, "RPBE": 1.78, "TASK": 2.55, "HSE06": 2.94}, "the_polar_phase's_r²SCAN+rVV10_polarisation_across_the_film_uC_per_cm2": 91.8, "its_PBEsol_optical_permittivity": 6.77}, "the_electrodes": {"crystal": "cubic perovskite SrRuO₃", "face": "RuO₂-ended SrRuO₃(001)", "r²SCAN+rVV10_bulk_a_b_c_A": [3.919, 3.919, 3.919], "principal_strains_to_fit_the_film_percent": [-1.0, -1.0], "atomic_planes": 7, "atoms_in_its_first_plane": {"Ru": 1, "O": 2}}, "on_switching": {"about": "Each electrode keeps one registry in both polarities, but its bonding can change. The effective screening length is ε₀ times the barrier's change over the displacement field's, and is negative where that bonding outweighs the imperfect screening.", "the_bottom_electrode": {"electron_barrier_with_the_polarisation_pointing_away_less_towards_it_eV": {"r²SCAN+rVV10": 1.18, "PBEsol": 1.06, "LDA": 1.05, "RPBE": 1.09, "TASK": 1.33, "the_methods_agree_in_sign": "yes", "PBEsol_on_a_finer_k-mesh": 1.02, "r²SCAN+rVV10_with_spin": 1.08}, "r²SCAN+rVV10_effective_screening_length_A": 0.086}, "the_top_electrode": {"electron_barrier_with_the_polarisation_pointing_away_less_towards_it_eV": {"r²SCAN+rVV10": 1.55, "PBEsol": 1.32, "LDA": 1.31, "RPBE": 1.35, "TASK": 1.72, "the_methods_agree_in_sign": "yes", "PBEsol_on_a_finer_k-mesh": 1.27, "r²SCAN+rVV10_with_spin": 1.45}, "r²SCAN+rVV10_effective_screening_length_A": 0.114}, "built-in_voltage_as_the_top's_electron_barrier_less_the_bottom's_interpolated_to_no_displacement_field_V": {"r²SCAN+rVV10": 0.07, "PBEsol": 0.07, "LDA": 0.08, "RPBE": 0.07, "TASK": 0.06, "the_methods_agree_in_sign": "yes"}, "mean_of_the_two_electron_barriers_upwards_less_downwards_eV": {"r²SCAN+rVV10": -0.19, "PBEsol": -0.13, "LDA": -0.13, "RPBE": -0.13, "TASK": -0.19, "the_methods_agree_in_sign": "yes"}, "energy_polarised_upwards_less_downwards_J_per_m2": {"r²SCAN+rVV10": -0.09, "PBEsol": -0.09, "LDA": -0.11, "RPBE": -0.06, "the_methods_agree_in_sign": "yes", "PBEsol_on_a_finer_k-mesh": -0.09, "r²SCAN+rVV10_with_spin": -0.05}, "r²SCAN+rVV10_voltage_on_the_top_electrode_that_would_make_both_equally_stable_to_first_order_V": 0.07}, "what_the_change_does": {"about": "These are against the same capacitor with no change. The changed face was searched afresh, so they include any change in its reconstruction or registry, which can outweigh a small change's own effect.", "without_the_change": "It stays polar, with 76% of the bulk's polarisation across its middle.", "polarised_upwards": {"outcome": "It stays polar, with 69% of the bulk's polarisation across its middle.", "shift_of_the_top's_electron_barrier_eV": {"r²SCAN+rVV10": -0.05, "PBEsol": -0.01, "LDA": -0.01, "RPBE": 0.0, "TASK": -0.05, "the_methods_agree_in_sign": "too close to tell"}}, "polarised_downwards": {"outcome": "It stays polar, with 68% of the bulk's polarisation across its middle.", "shift_of_the_top's_electron_barrier_eV": {"r²SCAN+rVV10": 0.18, "PBEsol": 0.14, "LDA": 0.14, "RPBE": 0.13, "TASK": 0.17, "the_methods_agree_in_sign": "yes"}}}, "polarised_upwards": {"outcome": "It stays polar, with 69% of the bulk's polarisation across its middle.", "between_the_outermost_cation_planes_A": 32.37, "barriers_at_the_bottom_and_top_eV": {"HSE06's edges on r²SCAN+rVV10's line-up": {"for_electrons": [1.82, 0.52], "for_holes": [1.03, 2.34]}, "r²SCAN+rVV10": {"for_electrons": [1.3, 0.0], "for_holes": [0.66, 1.96]}, "PBEsol": {"for_electrons": [0.98, -0.15], "for_holes": [0.63, 1.76]}, "LDA": {"for_electrons": [0.93, -0.18], "for_holes": [0.63, 1.74]}, "RPBE": {"for_electrons": [1.06, -0.1], "for_holes": [0.64, 1.8]}, "TASK": {"for_electrons": [1.56, 0.08], "for_holes": [0.91, 2.39]}, "PBEsol_on_a_finer_k-mesh": {"for_electrons": [0.98, -0.11], "for_holes": [0.64, 1.73]}, "r²SCAN+rVV10_with_spin": {"for_electrons": [1.2, -0.11], "for_holes": [0.76, 2.07]}}, "upward_field_in_the_film_MV_per_cm": {"r²SCAN+rVV10": -4.0, "PBEsol": -3.5, "LDA": -3.4, "RPBE": -3.6, "TASK": -4.6}, "r²SCAN+rVV10_in_the_middle": {"upward_polarisation_of_its_structure_at_no_field_uC_per_cm2": 63.1, "upward_displacement_field_uC_per_cm2": 60.7, "strain_across_the_film_percent": -3.1}, "r²SCAN+rVV10_cation_planes_from_the_bottom": {"height_A": [0.0, 1.91, 4.02, 5.95, 8.06, 10.0, 12.11, 14.05, 16.15, 18.1, 20.2, 22.15, 24.25, 26.19, 28.32, 30.23, 32.37], "cations'_offset_above_their_layer's_anions_A": [0.28, 0.21, 0.28, 0.23, 0.28, 0.23, 0.28, 0.23, 0.28, 0.23, 0.28, 0.23, 0.28, 0.23, 0.3, 0.18, 0.36], "that_offset_in_the_bulk_A": [0.47, 0.34, 0.47, 0.34, 0.47, 0.34, 0.47, 0.34, 0.47, 0.34, 0.47, 0.34, 0.47, 0.34, 0.47, 0.34, 0.47], "states_at_the_Fermi_level_per_eV_and_cation": [0.044, 0.015, 0.0017, 0.0005, 3.8e-05, 1.9e-05, 9.1e-07, 8.9e-07, 8.4e-08, 2.2e-06, 6.7e-07, 4.3e-05, 4.1e-05, 0.00097, 0.0023, 0.031, 0.076], "cations'_mean_Bader_charge_e": [1.46, 2.31, 1.44, 2.31, 1.44, 2.31, 1.44, 2.31, 1.44, 2.31, 1.44, 2.31, 1.44, 2.31, 1.43, 2.29, 1.62]}, "r²SCAN+rVV10_interfaces": {"bottom": {"outermost_cations_to_the_electrode's_first_plane_A": 2.3, "that_plane's_buckling_A": 0.11, "outermost_non-metals'_heights_beyond_those_cations_A": {"O": [0.28]}, "contacts_from_the_film_to_the_electrode": [{"pair": "O–Ru", "per_nm2": 6.6, "shortest_and_mean_A": [1.94, 1.94]}], "Bader_charge_of_the_electrode's_nearer_half_e_per_nm2": 0.05, "outermost_non-metals'_mean_Bader_charges_e": {"O": -1.1}, "search": "Of 2 structures relaxed on PET-MAD, no other was distinct and low enough to try in DFT."}, "top": {"outermost_cations_to_the_electrode's_first_plane_A": 1.58, "that_plane's_buckling_A": 0.14, "outermost_non-metals'_heights_beyond_those_cations_A": {"O": [-0.36]}, "contacts_from_the_film_to_the_electrode": [{"pair": "O–Ru", "per_nm2": 6.6, "shortest_and_mean_A": [2.03, 2.03]}, {"pair": "Ca–O", "per_nm2": 26.6, "shortest_and_mean_A": [2.47, 2.47]}, {"pair": "Ca–Ru", "per_nm2": 26.6, "shortest_and_mean_A": [3.21, 3.21]}, {"pair": "Ca–Sr", "per_nm2": 6.6, "shortest_and_mean_A": [3.76, 3.76]}], "Bader_charge_of_the_electrode's_nearer_half_e_per_nm2": -3.28, "outermost_non-metals'_mean_Bader_charges_e": {"O": -1.19}, "search": "Of 2 structures relaxed on PET-MAD, no other was distinct and low enough to try in DFT."}}, "r²SCAN+rVV10_structure": {"formula": "Pb8O36Ti8Ca1Ru4Sr3", "cell_A": [[3.879, 0.0, 0.0], [0.0, 3.879, 0.0], [0.0, 0.0, 48.337]], "atoms_x_y_z_A": "O 0.00 1.94 -6.30; O 1.94 0.00 -6.30; Ru 1.94 1.94 -6.27; O 1.94 1.94 -4.30; Sr 0.00 0.00 -4.21; O 0.00 1.94 -2.33; O 1.94 0.00 -2.33; Ru 1.94 1.94 -2.22; O 1.94 1.94 -0.28; Pb 0.00 0.00 0.00; O 1.94 0.00 1.70; O 0.00 1.94 1.70; Ti 1.94 1.94 1.91; O 1.94 1.94 3.73; Pb 0.00 0.00 4.02; O 1.94 0.00 5.73; O 0.00 1.94 5.73; Ti 1.94 1.94 5.95; O 1.94 1.94 7.78; Pb 0.00 0.00 8.06; O 1.94 0.00 9.77; O 0.00 1.94 9.77; Ti 1.94 1.94 10.00; O 1.94 1.94 11.82; Pb 0.00 0.00 12.11; O 1.94 0.00 13.82; O 0.00 1.94 13.82; Ti 1.94 1.94 14.05; O 1.94 1.94 15.87; Pb 0.00 0.00 16.15; O 1.94 0.00 17.87; O 0.00 1.94 17.87; Ti 1.94 1.94 18.10; O 1.94 1.94 19.92; Pb 0.00 0.00 20.20; O 1.94 0.00 21.92; O 0.00 1.94 21.92; Ti 1.94 1.94 22.15; O 1.94 1.94 23.97; Pb 0.00 0.00 24.25; O 1.94 0.00 25.97; O 0.00 1.94 25.97; Ti 1.94 1.94 26.19; O 1.94 1.94 28.02; Pb 0.00 0.00 28.32; O 1.94 0.00 30.04; O 0.00 1.94 30.04; Ti 1.94 1.94 30.23; O 1.94 1.94 32.02; Ca 0.00 0.00 32.37; O 0.00 1.94 33.90; O 1.94 0.00 33.90; Ru 1.94 1.94 34.04; O 1.94 1.94 36.03; Sr 0.00 0.00 36.13; O 0.00 1.94 38.03; O 1.94 0.00 38.03; Ru 1.94 1.94 38.06; O 1.94 1.94 40.04; Sr 0.00 0.00 40.08"}}, "polarised_downwards": {"outcome": "It stays polar, with 68% of the bulk's polarisation across its middle.", "between_the_outermost_cation_planes_A": 32.21, "barriers_at_the_bottom_and_top_eV": {"HSE06's edges on r²SCAN+rVV10's line-up": {"for_electrons": [0.65, 2.07], "for_holes": [2.22, 0.8]}, "r²SCAN+rVV10": {"for_electrons": [0.12, 1.54], "for_holes": [1.84, 0.42]}, "PBEsol": {"for_electrons": [-0.08, 1.18], "for_holes": [1.7, 0.44]}, "LDA": {"for_electrons": [-0.12, 1.13], "for_holes": [1.69, 0.44]}, "RPBE": {"for_electrons": [-0.03, 1.25], "for_holes": [1.74, 0.46]}, "TASK": {"for_electrons": [0.23, 1.8], "for_holes": [2.25, 0.67]}, "PBEsol_on_a_finer_k-mesh": {"for_electrons": [-0.05, 1.16], "for_holes": [1.67, 0.46]}, "r²SCAN+rVV10_with_spin": {"for_electrons": [0.12, 1.33], "for_holes": [1.84, 0.63]}}, "upward_field_in_the_film_MV_per_cm": {"r²SCAN+rVV10": 4.4, "PBEsol": 3.9, "LDA": 3.9, "RPBE": 4.0, "TASK": 4.9}, "r²SCAN+rVV10_in_the_middle": {"upward_polarisation_of_its_structure_at_no_field_uC_per_cm2": -62.4, "upward_displacement_field_uC_per_cm2": -59.8, "strain_across_the_film_percent": -3.0}, "r²SCAN+rVV10_cation_planes_from_the_bottom": {"height_A": [0.0, 2.12, 4.06, 6.16, 8.11, 10.21, 12.16, 14.26, 16.21, 18.31, 20.26, 22.37, 24.31, 26.42, 28.36, 30.48, 32.21], "cations'_offset_above_their_layer's_anions_A": [-0.29, -0.22, -0.28, -0.23, -0.28, -0.23, -0.28, -0.23, -0.28, -0.23, -0.28, -0.23, -0.28, -0.22, -0.29, -0.23, -0.35], "that_offset_in_the_bulk_A": [-0.47, -0.34, -0.47, -0.34, -0.47, -0.34, -0.47, -0.34, -0.47, -0.34, -0.47, -0.34, -0.47, -0.34, -0.47, -0.34, -0.47], "states_at_the_Fermi_level_per_eV_and_cation": [0.1, 0.022, 0.0028, 0.0013, 4.8e-05, 4.4e-05, 9.2e-07, 1.8e-06, 2.8e-07, 6.1e-07, 2.8e-06, 1.4e-05, 8.3e-05, 0.00039, 0.0027, 0.017, 0.015], "cations'_mean_Bader_charge_e": [1.44, 2.3, 1.43, 2.31, 1.44, 2.31, 1.44, 2.31, 1.44, 2.31, 1.44, 2.31, 1.44, 2.31, 1.43, 2.31, 1.62]}, "r²SCAN+rVV10_interfaces": {"bottom": {"outermost_cations_to_the_electrode's_first_plane_A": 1.74, "that_plane's_buckling_A": 0.11, "outermost_non-metals'_heights_beyond_those_cations_A": {"O": [-0.29]}, "contacts_from_the_film_to_the_electrode": [{"pair": "O–Ru", "per_nm2": 6.6, "shortest_and_mean_A": [2.1, 2.1]}, {"pair": "Pb–Ru", "per_nm2": 26.6, "shortest_and_mean_A": [3.29, 3.29]}, {"pair": "Pb–Sr", "per_nm2": 6.6, "shortest_and_mean_A": [3.89, 3.89]}], "Bader_charge_of_the_electrode's_nearer_half_e_per_nm2": -2.71, "outermost_non-metals'_mean_Bader_charges_e": {"O": -1.17}, "search": "Of 2 structures relaxed on PET-MAD, no other was distinct and low enough to try in DFT."}, "top": {"outermost_cations_to_the_electrode's_first_plane_A": 2.3, "that_plane's_buckling_A": 0.09, "outermost_non-metals'_heights_beyond_those_cations_A": {"O": [0.35]}, "contacts_from_the_film_to_the_electrode": [{"pair": "O–Ru", "per_nm2": 6.6, "shortest_and_mean_A": [1.89, 1.89]}, {"pair": "Ca–Ru", "per_nm2": 26.6, "shortest_and_mean_A": [3.54, 3.54]}, {"pair": "Ca–Sr", "per_nm2": 6.6, "shortest_and_mean_A": [4.24, 4.24]}], "Bader_charge_of_the_electrode's_nearer_half_e_per_nm2": -0.35, "outermost_non-metals'_mean_Bader_charges_e": {"O": -1.13}, "search": "Of 2 structures relaxed on PET-MAD, no other was distinct and low enough to try in DFT."}}, "r²SCAN+rVV10_structure": {"formula": "Ca1O36Ti8Pb8Ru4Sr3", "cell_A": [[3.879, 0.0, 0.0], [0.0, 3.879, 0.0], [0.0, 0.0, 48.347]], "atoms_x_y_z_A": "Sr 0.00 0.00 -7.86; O 1.94 1.94 -7.82; Ru 1.94 1.94 -5.83; O 0.00 1.94 -5.80; O 1.94 0.00 -5.80; Sr 0.00 0.00 -3.89; O 1.94 1.94 -3.80; Ru 1.94 1.94 -1.81; O 0.00 1.94 -1.71; O 1.94 0.00 -1.71; Pb 0.00 0.00 0.00; O 1.94 1.94 0.29; Ti 1.94 1.94 2.12; O 1.94 0.00 2.34; O 0.00 1.94 2.34; Pb 0.00 0.00 4.06; O 1.94 1.94 4.33; Ti 1.94 1.94 6.16; O 1.94 0.00 6.39; O 0.00 1.94 6.39; Pb 0.00 0.00 8.11; O 1.94 1.94 8.38; Ti 1.94 1.94 10.21; O 1.94 0.00 10.44; O 0.00 1.94 10.44; Pb 0.00 0.00 12.16; O 1.94 1.94 12.44; Ti 1.94 1.94 14.26; O 1.94 0.00 14.49; O 0.00 1.94 14.49; Pb 0.00 0.00 16.21; O 1.94 1.94 16.49; Ti 1.94 1.94 18.31; O 1.94 0.00 18.54; O 0.00 1.94 18.54; Pb 0.00 0.00 20.26; O 1.94 1.94 20.54; Ti 1.94 1.94 22.37; O 1.94 0.00 22.59; O 0.00 1.94 22.59; Pb 0.00 0.00 24.31; O 1.94 1.94 24.59; Ti 1.94 1.94 26.42; O 1.94 0.00 26.64; O 0.00 1.94 26.64; Pb 0.00 0.00 28.36; O 1.94 1.94 28.64; Ti 1.94 1.94 30.48; O 1.94 0.00 30.72; O 0.00 1.94 30.72; Ca 0.00 0.00 32.21; O 1.94 1.94 32.56; Ru 1.94 1.94 34.45; O 0.00 1.94 34.54; O 1.94 0.00 34.54; Sr 0.00 0.00 36.45; O 1.94 1.94 36.54; Ru 1.94 1.94 38.50; O 0.00 1.94 38.54; O 1.94 0.00 38.54"}}, "notes_on_the_results": {"doubts": ["With the film polarised upwards, spin moves r²SCAN+rVV10's barriers by up to 0.110 eV (5.4% of its gap), and the voltage across the film from -1.303 to -1.318 V (by 1%).", "With the film polarised upwards, in r²SCAN+rVV10 a band edge at a face is within 0.3 eV of the Fermi level or past it, so carriers may spill into the film and screen it more than they would with the true gap.", "With the film polarised downwards, spin moves r²SCAN+rVV10's barriers by up to 0.210 eV (10.3% of its gap), and the voltage across the film from 1.418 to 1.210 V (by 15%).", "With the film polarised downwards, in r²SCAN+rVV10 a band edge at a face is within 0.3 eV of the Fermi level or past it, so carriers may spill into the film and screen it more than they would with the true gap.", "In the capacitor that it's compared with, in r²SCAN+rVV10 a band edge at a face is within 0.3 eV of the Fermi level or past it, so carriers may spill into the film and screen it more than they would with the true gap."]}, "run_times": ["r²SCAN+rVV10 relaxation of the film's bulk crystal in VASP (5 atoms): 538 s on 32 vCPUs (AMD EPYC).", "r²SCAN+rVV10, PBEsol, LDA, RPBE, TASK band edges of the film's bulk crystal in VASP (5 atoms): 48 s on 32 vCPUs (AMD EPYC).", "r²SCAN+rVV10, HSE06 band edges of the film's bulk crystal in VASP (5 atoms): 689 s on 32 vCPUs (AMD EPYC).", "r²SCAN+rVV10 Berry phases and PBEsol optical permittivity of the film's bulk crystal in VASP (5 atoms): 880 s on 32 vCPUs (AMD EPYC).", "r²SCAN+rVV10 relaxation of an electrode's bulk crystal in VASP (5 atoms): 482 s on 16 vCPUs (AMD EPYC).", "search for an interface's structure with the learned potential PET-MAD, 4 runs (35 atoms): 26 to 68 s each on 8 vCPUs (AMD EPYC, Intel Xeon).", "first relaxation of a capacitor with the learned potential PET-MAD, 3 runs (60 atoms): 14 to 16 s each on 8 vCPUs (AMD EPYC).", "r²SCAN+rVV10 relaxation of a capacitor in VASP, with steps from PET-MAD, 4 runs (60 atoms): 1,611 to 3,114 s each on 32 vCPUs (AMD EPYC, Intel Xeon).", "r²SCAN+rVV10 single point of a capacitor in VASP, with Bader charges by critic2, 3 runs (60 atoms): 375 to 587 s each on 32 vCPUs (AMD EPYC, Intel Xeon).", "PBEsol, LDA, RPBE single points of a capacitor in VASP, 3 runs (60 atoms): 383 to 475 s each on 32 vCPUs (AMD EPYC).", "PBEsol single point of a capacitor in VASP, 3 runs (60 atoms): 535 to 558 s each on 32 vCPUs (AMD EPYC, Intel Xeon).", "r²SCAN+rVV10 single point of a capacitor with spin in VASP, 3 runs (60 atoms): 1,059 to 1,453 s each on 32 vCPUs (AMD EPYC, Intel Xeon).", "TASK single point of a capacitor in VASP, 3 runs (60 atoms): 358 to 624 s each on 32 vCPUs (AMD EPYC, Intel Xeon).", "r²SCAN+rVV10 band edges and Berry phase of a crystal that repeats the film's middle in VASP, 3 runs (5 atoms): 149 to 162 s each on 32 vCPUs (AMD EPYC)."]}